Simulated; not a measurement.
{"film": "amorphous In–Ga–Zn oxide (In:Ga:Zn = 2:1:2)", "defect": "an oxygen vacancy", "method": "Plane-wave PAW DFT in VASP 6.6.1, with the potentials In_d, Ga_d_GW, Zn, O and H, at 450 eV, in a periodic amorphous cell of about 72 metal atoms, made self-consistent at the one k-point (¼, ¼, ¼). Each run begins with a rough one in PBEsol, which in a charged cell gives a BRMIX warning, as it starts from neutral atoms. Every run is a single point at a structure that r²SCAN relaxed in our DFT code, in a cell that a learned potential had quenched. A defect's structure is a minimum from a search about one site. It needn't be the lowest there, nor its charge the stable one. The cell has one defect for about 100 O, and a uniform background cancels any charge. Its O are matched to the perfect film's by the least movement, which also names any vacant site, and a distance from the defect is from the nearest of that site and its H. r²SCAN and LAK are meta-GGAs, and HSE06 is a screened hybrid. A quadrupole coupling, as NMR sees it, is C_Q = eQV_zz/h, where V_zz is the largest principal value in size of the electric field gradient at the nucleus, with the atoms at rest and no spin. η is that tensor's asymmetry, from 0 to 1, and near 1 the sign of C_Q means little. Q is 2.85783 for ²H, −25.58 for ¹⁷O, 772 for ¹¹⁵In, 107 for ⁷¹Ga and 122 for ⁶⁷Zn, in mb (Pyykkö, Mol. Phys. 116, 1328, 2018), the last good to 8%. The cores are frozen, so their polarisation is left out. The atoms described are any H, any hydroxyl's O, the nearest metal to any H on metal and, where electrons are trapped, the nearby metal or pair of metals whose spheres gain most s electrons in r²SCAN. Beside an H, those must also match the metals that hold the electrons in our DFT code. If that leaves no O or no metal, the most changed one is added, which is that within 4 Å whose 1s level the defect moves most, up or down. In, Ga and Zn count as bonded to O within 2.65, 2.35 and 2.5 Å, and to H within 2.45, 2.2 and 2.25, and H to O within 1.3.", "film's_making": "The film is modelled by 7 cubic, periodic and stoichiometric cells of 161 atoms, with no surface and no hydrogen of their own. A learned potential cooled each from a melt, at 10 K/ps from 1,900 to 700 K, at no pressure. 1 more of this film's cells was dropped for beginning to crystallise. r²SCAN relaxed the cells to zero pressure, though a cube keeps a shear stress of about 1 GPa, and aged them: it put a vacancy (neutral, and +2) or a proton at each O, or a hydride beside each metal atom, relaxed, undid that and relaxed again, and kept any form that was over 0.04 eV lower with no O–O or metal–metal bond. A wider search can still find lower ones. A sputtered or ALD film isn't made so, and its structure may differ.", "known_errors": "Against PySCF's r²SCAN with all electrons in 11 small molecules, the gradients at In, Ga and Zn were on average 10 to 12% too small with the usual potentials, and 2 to 4% with semicore ones, which free the next s and p shells. With either they were about 4% too small at O, and 3% too large at H. In four cells of amorphous InGaZnO₄, semicore potentials raised In's by 10%, Ga's by 9% and Zn's by 4%. No value here is corrected for that. In five defects' cells with the usual potentials, a cutoff of 600 eV or four k-points moved an element's in r²SCAN by under 1% on average. No larger cell was tried, and no second code has repeated a film.", "lab_check": "Against seven measured couplings of Zn, Ga and O in crystalline oxides and hydroxides, r²SCAN's median miss was 20%, which misses our bar of 15%, LAK's 20% and HSE06's 18%. r²SCAN's were 20 to 26% too small at three Ga, 43% at the one Zn, and up to 17% too large at three O. With semicore potentials, which we tried afterwards, its median miss was 18%. We found none at In or H, or in a film.", "series": "Quadrupole couplings: oxygen vacancies in amorphous In–Ga–Zn oxide (In:Ga:Zn = 2:1:2)", "cell": {"name": "cell 5, site 157", "atoms_with_no_defect": "In28 Ga14 Zn28 O91", "side_Å": 12.76, "film's_density_g/cm³": 6.03}, "charge": "+2", "metals_about_the_vacant_site_in_the_perfect_film": "InGaZn", "atoms_within_4_Å_of_the_defect_or_described_below,_by_their_numbers_in_this_cell,_xyz_in_Å": "the vacant site: 0.00 0.00 0.00; O 120: 0.14 1.45 -0.83; Ga 36: 1.33 1.20 0.59; Zn 47: -0.91 -0.63 1.65; O 156: 1.00 -0.09 1.90; In 1: -0.64 0.49 -2.48; O 106: -1.71 -2.06 0.69; O 102: -2.07 0.96 1.69; O 93: 0.65 2.77 1.36; O 97: -1.91 -1.08 -2.28; O 110: 3.00 1.23 -0.07; Ga 34: -1.18 2.59 1.57; Ga 32: -2.72 -1.69 -0.75; O 107: 1.23 -3.01 1.17; Zn 58: 2.39 -1.63 2.01; Zn 65: 2.16 -2.86 -0.59; O 155: 3.39 -1.58 0.18; In 3: -0.34 3.58 -1.30; O 146: 0.85 -0.09 -3.75; O 78: -1.18 -1.00 3.53; O 142: 1.55 -2.64 -2.37; O 87: -1.81 2.27 -2.59; Zn 62: 3.82 -0.21 -1.09; O 139: -2.05 3.41 0.12", "about_this_form": ["A wider search in r²SCAN has since found a lower form at this site and charge.", "The film doesn't go back once this defect is undone, so its changes include a lasting rearrangement."], "nuclei": [{"nucleus": "¹⁷O of atom 120", "is": "the most changed O within 4 Å", "neighbours_(and_how_many_O_each_metal_has)": "Ga at 1.88 Å (4 O), In at 2.06 Å (4 O), In at 2.23 Å (6 O)", "from_the_defect_Å": 1.68, "in_the_perfect_film": "Ga at 1.97 Å (5 O), In at 2.13 Å (7 O), In at 2.17 Å (5 O), Zn at 2.40 Å (5 O)", "moved_from_there_Å": 1.22, "in_the_perfect_film_in_r²SCAN": {"C_Q_MHz": 2.45, "η": 0.55}, "C_Q_MHz": {"r²SCAN": 4.76, "LAK": 4.4, "HSE06": 5.04}, "η": {"r²SCAN": 0.24, "LAK": 0.22, "HSE06": 0.24}}, {"nucleus": "¹¹⁵In of atom 3", "is": "the most changed metal within 4 Å", "neighbours": "O at 2.11, 2.15, 2.23, 2.23, 2.29 and 2.36 Å; nearest metal Ga at 3.15 Å", "from_the_defect_Å": 3.82, "in_the_perfect_film": "O at 2.13, 2.14, 2.15, 2.28, 2.34, 2.35 and 2.58 Å; nearest metal Zn at 3.14 Å", "moved_from_there_Å": 0.13, "in_the_perfect_film_in_r²SCAN": {"C_Q_MHz": -96, "η": 0.83}, "C_Q_MHz": {"r²SCAN": -135, "LAK": -133, "HSE06": -142}, "η": {"r²SCAN": 0.66, "LAK": 0.65, "HSE06": 0.65}}], "other_atoms_within_4_Å": {"columns": "the atom (and its neighbours), its distance from the defect in Å, C_Q in MHz in the perfect film in r²SCAN, the same here in r²SCAN, LAK and HSE06, and η here in r²SCAN", "rows": ["Ga 36 (4 O, was 5 O) 1.89 -9.7 20.8 20.8 21.5 0.59", "Zn 47 (4 O) 1.98 -18.3 -13.5 -13.6 -14.1 0.31", "O 156 (InGaZn2) 2.15 -1.94 3.05 2.83 3.18 0.75", "In 1 (4 O, was 5 O) 2.61 172 270 266 285 0.17", "O 106 (InGaZn) 2.76 -3.43 5.05 4.61 5.27 0.44", "O 102 (GaZn3) 2.85 3.04 3.14 3.01 3.22 0.80", "O 93 (InGa2, was In2Ga2) 3.16 4.33 5.24 4.94 5.43 0.51", "O 97 (In2Ga) 3.16 4.85 5.09 4.71 5.36 0.51", "O 110 (GaZn2, was GaZn3) 3.25 3.14 -4.17 -3.91 -4.35 0.76", "Ga 34 (4 O) 3.25 19.1 17.2 17.1 17.8 0.10", "Ga 32 (4 O) 3.29 -18.4 17.1 17.1 17.8 0.47", "O 107 (In2Zn2, was In2Zn) 3.46 2.28 -1.91 -1.71 -2.07 0.78", "Zn 58 (5 O, was 4 O) 3.53 38.3 -10.1 -10.4 -10.4 0.52", "Zn 65 (4 O) 3.63 24.8 24.8 25.2 25.4 0.78", "O 155 (InZn3) 3.74 -1.98 2.08 2.01 2.12 0.62", "O 146 (InGaZn) 3.85 5.83 6.15 5.81 6.35 0.50", "O 78 (In2Zn) 3.86 5.27 -4.10 -3.89 -4.36 0.51", "O 142 (InZn2) 3.87 5.90 5.77 5.42 5.95 0.34", "O 87 (In3Zn) 3.89 2.59 3.13 -3.00 3.24 0.99", "Zn 62 (4 O) 3.98 -18.3 17.7 18.0 18.2 0.58", "O 139 (In3Ga) 3.98 -2.18 -2.66 -2.50 -2.76 0.68"]}, "run_times": ["r²SCAN ground state, with core levels and field gradients, in VASP, 2 runs (160 to 161 atoms): 564 to 589 s each on 16 vCPUs (AMD EPYC).", "LAK ground state, with core levels and field gradients, in VASP (160 atoms): 911 s on 16 vCPUs (Intel Xeon).", "HSE06 ground state, with core levels and field gradients, in VASP (160 atoms): 3,337 s on 16 vCPUs (AMD EPYC)."]}